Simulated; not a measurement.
{"formula": "Nd4N2Se3", "space_group": "C2/c", "property": "dielectric response", "method": {"name": "r²SCAN perturbation theory, at 0 K", "program": "our DFT code", "known_error": "In our tests against measurements, in r²SCAN, electronic permittivities of main-group and closed-shell compounds were typically 4% too high (65 crystals), and static ones under 20 were 4% off (85, mostly measured at room temperature), but no tested crystal had 4f in the core without being an oxide."}, "notes": ["The indices and the reflectance, at normal incidence, hold well below the gap and above the vibrations, and the polarisability is by Clausius and Mossotti's relation. A single permittivity is a mean over directions, and the single index and the reflectance follow from the mean electronic permittivity. The principal indices are listed lowest first, and the birefringence is their spread.", "Tensors have x along a and y in the plane of a and b, and a Born tensor is that of the atom at its site's listed position, with a row for each direction of the field. An element's sites are numbered in the structure's order.", "The listed frequencies are harmonic, at Γ and transverse, with each degenerate set given once. Stability away from Γ wasn't calculated.", "The remaining notes are on the crystal's structure and ground state.", "Nd is calculated as trivalent, with its 4f electrons held in the core, so their moment and levels are left out. Its PAW file is pslibrary's, regenerated with an added f projector that was set by agreement with VASP.", "The gap in r²SCAN is typically 20 to 30% too narrow, by our tests."], "values": {"static_permittivity": 19.2, "electronic_permittivity": 7.1, "ionic_permittivity": 12.1, "refractive_index": 2.67, "principal_refractive_indices": [2.618, 2.685, 2.692], "birefringence": 0.074, "reflectance_below_the_gap": 0.206, "electronic_polarisability_Å3_per_formula_unit": 34.8, "static_permittivity_tensor": [[15.8, 0, -0.7], [0, 18.3, 0], [-0.7, 0, 23.5]], "electronic_permittivity_tensor": [[7.03, 0, -0.18], [0, 7.25, 0], [-0.18, 0, 7.03]], "born_charges_e": [{"site": "Nd1", "mean": 3.86, "tensor": [[4.16, -0.14, 0.14], [-0.2, 4.04, 0.45], [0.16, 0.38, 3.39]]}, {"site": "Nd2", "mean": 3.91, "tensor": [[3.61, -0.55, -0.37], [-0.67, 4.08, 0.68], [-0.36, 0.71, 4.06]]}, {"site": "N", "mean": -3.93, "tensor": [[-3.63, 0.19, 0.28], [0.39, -4.33, -0.42], [0.1, -0.01, -3.83]]}, {"site": "Se1", "mean": -2.57, "tensor": [[-3.18, 0, 0.01], [0, -2.36, 0], [0.36, 0, -2.16]]}, {"site": "Se2", "mean": -2.57, "tensor": [[-2.55, 0.2, -0.06], [0.23, -2.61, 0.05], [-0.08, 0.06, -2.54]]}], "infrared_active_frequencies_cm-1": [71, 75, 79, 85, 94, 96, 97, 119, 126, 128, 131, 134, 145, 150, 154, 162, 187, 194, 397, 400, 475, 479, 487, 495], "permittivity_that_each_adds": [3.39, 0.21, 0.03, 0.48, 0.03, 0.14, 0.04, 0.42, 0.39, 0.03, 1.46, 0.28, 0.96, 0.4, 0.62, 0.08, 0.22, 0.0, 1.07, 0.81, 0.21, 0.03, 0.18, 0.6], "other_optical_frequencies_cm-1": [68, 72, 75, 85, 87, 92, 97, 98, 112, 129, 134, 134, 138, 139, 150, 153, 155, 160, 179, 188, 202, 385, 391, 401, 474, 543, 573], "highest_polar_longitudinal_frequency_cm-1": 561}, "structure": {"cell": {"a": 13.135, "b": 10.214, "c": 6.48, "beta": 90.13}, "sites": [["Nd", "8f", 0.1264, 0.1838, 0.4707], ["Nd", "8f", 0.165, 0.4206, 0.9279], ["N", "8f", 0.2057, 0.3763, 0.5849], ["Se", "4e", 0, 0.4038, 0.25], ["Se", "8f", 0.1154, 0.1314, 0.9644]], "relaxed_in": "r²SCAN", "starting_structure": "a measured one from the Crystallography Open Database"}, "ground_state": {"method": "r²SCAN", "program": "our DFT code", "energy_above_hull_meV_per_atom": 0, "magnetic_order_without_4f_moments": "none"}, "notes_on_the_results": {"notes": ["Of the 12.1 that the ions add to the mean permittivity, 3.39 comes from the vibration at 71 cm⁻¹ (kinetic energy 65% Se and 34% Nd), 1.46 from that at 131 cm⁻¹ (63% Se and 36% Nd) and 1.07 from that at 397 cm⁻¹ (96% N). The polar vibrations' mean frequency, weighted by what each adds and taken over inverse squares, is 106 cm⁻¹.", "The lowest optical vibration's kinetic energy is 76% Nd and 23% Se, and the highest one's 99% N.", "The structure's symmetry forbids piezoelectricity."]}, "run_times": {"this_property": ["Our DFT code, r²SCAN DFPT Γ-point phonons, permittivity and Born charges with their ground state (18 atoms, 48 k-points, 288-point k-mesh for the field's response in a reduced basis): 20 min on 16 vCPUs (AMD EPYC)."]}}